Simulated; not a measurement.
{"formula": "Rh2PdSn", "space_group": "P4/mmm", "property": "Mössbauer parameters", "of": {"nucleus": "119Sn"}, "method": {"name": "r²SCAN", "program": "dft", "known_error": "In our tests its isomer shifts missed 27 measured ones by 0.12 mm/s on average, and its splittings were typically a quarter off, and too large for tin(II)."}, "notes": ["The parameters are for atoms at rest. Velocities are for the γ ray of 23.87 keV. The splitting has the sign of eQVzz, for the excited level's tabulated quadrupole moment Q of −132 mb (Stone, IAEA, INDC(NDS)-0833, 2021).", "The isomer shift is against CaSnO₃ or SnO₂, from the density at the nucleus by a straight line that is fitted to the measured shifts of 27 sites. How well it ranks similar crystals hasn't been tested.", "Spin–orbit coupling is left out, which can move the gradients at and beside Sn. In our tests it moved some heavy elements' by next to nothing, and Bi's in Bi₂Se₃ by over half."], "structure": {"cell": {"a": 4.039, "c": 3.773}, "sites": [["Rh", "2e", 0, 0.5, 0.5], ["Pd", "1a", 0, 0, 0], ["Sn", "1c", 0.5, 0.5, 0]], "relaxed_in": "r²SCAN", "starting_structure": "a calculated one from the Alexandria database"}, "values": {"sites": {"Sn": {"isomer_shift_mm_per_s": 1.44, "quadrupole_splitting_mm_per_s": 0.1, "Vzz_1e21_V_per_m2": -1.24, "asymmetry": 0, "Vzz_axis": "along c"}}}, "ground_state": {"method": "r²SCAN", "program": "dft", "energy_above_hull_meV_per_atom": 78, "magnetic_order": "none"}, "notes_on_the_results": {"notes": ["By Löwdin's projections, Sn's valence shell holds 1.34 s and 2.61 p electrons, of which the p orbital along the axis of Vzz holds 0.85 electrons, and the two across it 0.88 each on average. These counts move charge from anions to cations, so they compare only between sites with like neighbours, and to about 0.03 electron. In our tests an imbalance of under 0.2 electron followed the gradient poorly. In a few test crystals an s electron was worth about +3.6 mm/s of shift, and a p electron −0.4."]}, "run_times": {"this_property": ["r²SCAN single point with electric field gradients (4 atoms, 16,000 k-points): 20 s on 16 vCPUs (Intel Xeon).", "r²SCAN single point with electric field gradients (4 atoms, 6,000 k-points): 51 s on 4 vCPUs (Intel Xeon).", "r²SCAN single point (4 atoms, 3,528 k-points): 32 s on 4 vCPUs (Intel Xeon).", "Together these used 11 vCPU-minutes."]}}